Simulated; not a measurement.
{"formula": "K2B4O7", "space_group": "P-1", "property": "a calculation that gave no result", "of": "the cohesive energy", "method": {"name": "diffusion Monte Carlo on cohesion, starting from the crystal as relaxed in r²SCAN", "program": "Quantum ESPRESSO 7.5; QMCPACK 4.4.0", "in_general": "Fixed-node diffusion Monte Carlo on LDA's orbitals with ccECP pseudopotentials, extrapolated from two supercells and two time steps, without vibrations or spin–orbit coupling. In our tests this set-up missed twelve simple crystals' measurements without zero-point energy (Goldzak et al., 2022) by 0.05 eV per atom on average and 0.12 at most. r²SCAN's average was 0.06. This set-up missed some compounds of Ti or later groups' metals by up to 0.8. Quantum ESPRESSO gives the crystal's orbitals and size corrections, and QMCPACK its energy. The free atoms are QMCPACK's on PySCF's orbitals, or PySCF's alone for H, Li, Be, Na and Mg. Our own scripts extrapolate the energies."}, "notes": ["Its times may leave out other runs that it had begun."], "structure": {"cell": {"a": 6.5, "b": 9.599, "c": 10.398, "alpha": 89.38, "beta": 77.34, "gamma": 78.8}, "sites": [["K", "2i", 0.1293, 0.1254, 0.0414], ["K", "2i", 0.1628, 0.5226, 0.1275], ["K", "2i", 0.2474, 1.0035, 0.4053], ["K", "2i", 0.2897, 0.6268, 0.5027], ["B", "2i", 0.0492, 0.1536, 0.7313], ["B", "2i", 0.1684, 0.3006, 0.5461], ["B", "2i", 0.3094, 0.9104, 0.7295], ["B", "2i", 0.3141, 0.3128, 0.7484], ["B", "2i", 0.3672, 0.8084, 0.1577], ["B", "2i", 0.3756, 0.5556, 0.8126], ["B", "2i", 0.3841, 0.2986, 0.3148], ["B", "2i", 0.4437, 0.7775, 0.9059], ["O", "2i", 0.0124, 0.2292, 0.6093], ["O", "2i", 0.1523, 0.8693, 0.1822], ["O", "2i", 0.1555, 0.231, 0.8044], ["O", "2i", 0.1755, 0.0111, 0.677], ["O", "2i", 0.1807, 0.321, 0.4135], ["O", "2i", 0.2689, 0.4454, 0.8312], ["O", "2i", 0.3006, 0.9021, 0.8619], ["O", "2i", 0.3006, 0.3515, 0.6104], ["O", "2i", 0.3286, 0.6552, 0.9138], ["O", "2i", 0.3516, 0.2554, 0.19], ["O", "2i", 0.4557, 0.8148, 0.6395], ["O", "2i", 0.4601, 0.763, 0.2611], ["O", "2i", 0.4729, 0.4326, 0.3006], ["O", "2i", 0.4886, 0.8026, 0.0326]], "relaxed_in": "r²SCAN", "starting_structure": "a measured one from the Crystallography Open Database"}, "notes_on_the_results": {"notes": ["The calculation failed on K₂B₄O₇ in P-1. In one of its supercells the walk, or the fit of its trial wavefunction, was unstable."]}, "run_times": {"this_calculation": ["Quantum ESPRESSO, LDA ground states without and with the KZK finite-size correction (52 atoms, 16 k-points, 420 Ry cutoff): 42 min on 32 vCPUs (AMD EPYC)."]}}